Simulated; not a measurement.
{"formula": "Fe7Ti5O18", "space_group": "P1", "property": "magnetic ground state among collinear orders", "method": {"name": "r²SCAN+U (U = 2.5 eV on Fe and 1.4 eV on Ti)", "program": "dft", "known_error": "On oxides and halides with a U in our tests, it told rightly whether a magnet has a net moment or is an antiferromagnet in 158 of 184, missed measured ordered moments by 0.3 μB on average, and gave an order to 10 of 11 that really have none. Its competing phases and elements may have used any of our builds. Put on one zero, their energies agreed within 0.13 meV per atom in nine of ten, but about one magnetic run in fifty ended in another state."}, "notes": ["The moments are spins alone, and a site's is that within a sphere whose radius is about 0.4 of its atom's shortest bond.", "A label such as Fe1 counts that element's sites, in the structure's order.", "In our tests on oxides, the gap in r²SCAN with a U missed measured ones by 0.5 eV on average, and was about as often too wide as too narrow."], "caution": "Some of these results are doubtful; see the notes after them.", "values": {"magnetic_order": "ferrimagnetic", "kind_of_order_is_decided_in_this_method": true, "net_moment_μB_per_formula_unit": 20.0, "magnetisation_T": 0.74, "site_moments_μB": {"Fe1": -3.87, "Fe2": 3.4, "Fe3": 3.4, "Fe4": 3.41, "Fe5": 3.94, "Fe6": 3.44, "Fe7": 3.4, "Ti1": 0.06, "Ti2": 0.05, "Ti3": 0.05, "Ti4": 0.06, "Ti5": 0.06, "O1": 0.03, "O2": 0.04, "O3": 0.05, "O4": 0.03, "O5": 0.04, "O6": -0.06, "O7": 0.04, "O8": 0.05, "O9": 0.04, "O10": 0.12, "O11": 0.04, "O12": 0.1, "O13": 0.05, "O14": 0.03, "O16": 0.05, "O17": -0.06, "O18": 0.06}, "list_of_orders": [{"order": "the ground state's order (spins opposed in all of the Fe1–Fe5 pairs at 2.95 Å, none of the Fe2–Fe3 pairs at 2.98 Å, none of the Fe6–Fe7 pairs at 2.98 Å, none of the Fe4–Fe7 pairs at 3.00 Å, none of the Fe3–Fe4 pairs at 3.02 Å, all of the Fe1–Fe7 pairs at 3.35 Å, all of the Fe1–Fe2 pairs at 3.72 Å, all of the Fe1–Fe4 pairs at 3.76 Å and all of the Fe1–Fe6 pairs at 3.77 Å)", "energy_meV_per_magnetic_atom": -39}, {"order": "spins opposed in all of the Fe1–Fe5 pairs at 2.95 Å, none of the Fe2–Fe3 pairs at 2.98 Å, all of the Fe6–Fe7 pairs at 2.98 Å, none of the Fe4–Fe7 pairs at 3.00 Å, all of the Fe3–Fe4 pairs at 3.02 Å, all of the Fe1–Fe7 pairs at 3.35 Å, all of the Fe1–Fe2 pairs at 3.72 Å, all of the Fe1–Fe4 pairs at 3.76 Å and all of the Fe1–Fe6 pairs at 3.77 Å", "energy_meV_per_magnetic_atom": -37}, {"order": "spins opposed in all of the Fe1–Fe5 pairs at 2.95 Å, none of the Fe2–Fe3 pairs at 2.98 Å, none of the Fe6–Fe7 pairs at 2.98 Å, none of the Fe4–Fe7 pairs at 3.00 Å, all of the Fe3–Fe4 pairs at 3.02 Å, all of the Fe1–Fe7 pairs at 3.35 Å, all of the Fe1–Fe2 pairs at 3.72 Å, all of the Fe1–Fe4 pairs at 3.76 Å and all of the Fe1–Fe6 pairs at 3.77 Å", "energy_meV_per_magnetic_atom": -36}, {"order": "parallel spins", "energy_meV_per_magnetic_atom": 0}]}, "structure": {"cell": {"a": 5.544, "b": 7.494, "c": 8.835, "alpha": 112.75, "beta": 105.99, "gamma": 96.18}, "sites": [["Fe", "1a", 0, 0, 0], ["Fe", "1a", -0.0015, 0.5089, 0.0079], ["Fe", "1a", 0.2341, 0.8812, 0.3364], ["Fe", "1a", 0.3256, 0.833, 0.6626], ["Fe", "1a", 0.5762, 0.2083, 0.0042], ["Fe", "1a", 0.6563, 0.1744, 0.3355], ["Fe", "1a", 0.9024, 0.5516, 0.6688], ["Ti", "1a", 0.2337, 0.3718, 0.3346], ["Ti", "1a", 0.3235, 0.3404, 0.673], ["Ti", "1a", 0.5821, 0.7189, 0.0042], ["Ti", "1a", 0.6517, 0.6736, 0.3346], ["Ti", "1a", 0.9083, 0.0499, 0.6703], ["O", "1a", -0.0145, 0.3146, 0.1146], ["O", "1a", 0.0065, 0.3274, 0.7558], ["O", "1a", 0.0247, 0.3436, 0.46], ["O", "1a", 0.2208, 0.0431, 0.8725], ["O", "1a", 0.2103, 0.0631, 0.5786], ["O", "1a", 0.2525, 0.0857, 0.2309], ["O", "1a", 0.3331, 0.6388, 0.7851], ["O", "1a", 0.3482, 0.6535, 0.428], ["O", "1a", 0.3783, 0.6852, 0.1357], ["O", "1a", 0.5487, 0.3905, 0.232], ["O", "1a", 0.5215, 0.374, 0.5417], ["O", "1a", 0.5628, 0.3994, 0.8952], ["O", "1a", 0.6548, 0.9749, 0.4516], ["O", "1a", 0.6765, 0.9967, 0.0911], ["O", "1a", 0.7055, 0.0195, 0.8024], ["O", "1a", 0.8684, 0.7141, 0.2156], ["O", "1a", 0.8852, 0.7145, 0.9168], ["O", "1a", 0.8978, 0.7432, 0.559]], "relaxed_in": "r²SCAN+U (U = 2.5 eV on Fe and 1.4 eV on Ti)", "starting_structure": "a calculated one from the Materials Project"}, "ground_state": {"method": "r²SCAN+U", "program": "dft", "energy_above_hull_meV_per_atom": 11}, "notes_on_the_results": {"notes": ["By their coarse meshes of k-points, the list's energies can be several meV off.", "Spins are opposed in all of the Fe1–Fe5 pairs at 2.96 Å and in none of the Fe2–Fe3 pairs at 2.96 Å.", "This is the lowest state found from 50 collinear starts. The list's distances and energies, per Fe, are from rougher runs with fewer k-points, on the structure relaxed from parallel spins. With the two compared states relaxed and with the full k-points, this state lies 43 meV per Fe below parallel spins. The list leaves out further states, from −35 up.", "The electrons with a U may settle in several states, and this is the lowest that a search found in this cell."]}}